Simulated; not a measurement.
{"formula": "BiIrS", "space_group": "P2_13", "property": "Seebeck coefficient against doping and temperature", "of": {"carriers": "holes"}, "method": {"name": "Boltzmann equation at a constant relaxation time, on r²SCAN's bands with spin–orbit coupling", "program": "The DFT code and BoltzTraP2 26.3.1", "known_error": "In our tests on 18 doped crystals with gaps under 1 eV in r²SCAN, it missed 76 measured coefficients by 24 μV/K in the median, and nine in ten by under 100."}, "notes": ["BoltzTraP2 interpolated the bands from 244 k-points that symmetry leaves distinct, and misses further points near the edges by about 3 meV.", "Each mass is that of one parabolic band with as many holes and the same conductivity or Seebeck coefficient. Those are of the holes alone, and count the undoped crystal's own among them.", "While one sign of carrier conducts, the coefficient depends on how the relaxation time changes with energy, and not on its length. The second set of values has scattering in proportion to the density of states, which in doped crystals missed measurements by more, nearly always falling short, and sometimes had the wrong sign.", "The highest power factor is sought among the dopings of 10¹⁷ to 10²¹ per cm³ that give the coefficient the carriers' own sign, and leave the Fermi level within 0.5 eV of the gap.", "Doping only moves the Fermi level in the static crystal's bands, which is crude at 10²¹ per cm³. Phonon drag and polarons are left out, and whether the crystal can be so doped or so heated isn't calculated.", "The remaining notes are on the crystal's structure and ground state.", "Without spin–orbit coupling, the gap in r²SCAN of a compound of Pb, Bi or Po can be far wider than the real one, as it is in PbTe and Bi₂Te₃.", "With spin–orbit coupling a gap in r²SCAN is usually too narrow, so it needn't be nearer the real one than the gap without."], "caution": "Some of these results are doubtful; see the notes after them.", "values": {"net_doping_per_cm3": [1e+18, 1e+19, 1e+20, 1e+21], "seebeck_coefficient_microvolt_per_K": {"300 K": [536, 340, 160, 47], "600 K": [627, 437, 245, 85], "900 K": [193, 445, 294, 116]}, "seebeck_coefficient_with_scattering_by_density_of_states_microvolt_per_K": {"300 K": [476, 280, 106, 4], "600 K": [560, 369, 179, 30], "900 K": [240, 392, 229, 57]}, "conductivity_over_relaxation_time_1e18_per_ohm_m_s": {"300 K": [0.063, 0.63, 6.0, 42], "600 K": [0.053, 0.52, 5.0, 37], "900 K": [0.17, 0.45, 4.1, 31]}, "undoped_seebeck_coefficient_microvolt_per_K": {"600 K": 129, "900 K": 82}, "undoped_seebeck_coefficient_with_scattering_by_density_of_states_microvolt_per_K": {"600 K": 168, "900 K": 155}, "undoped_conductivity_over_relaxation_time_1e18_per_ohm_m_s": {"600 K": 0.0069, "900 K": 0.16}, "undoped_carriers_of_each_sign_per_cm3": {"600 K": 7.7e+16, "900 K": 2.3e+18}, "fermi_level_below_the_valence_band_top_eV": {"300 K": [-0.1, -0.04, 0.04, 0.2], "600 K": [-0.26, -0.14, -0.01, 0.18], "900 K": [-0.36, -0.26, -0.08, 0.15]}, "conductivity_mass_in_electron_masses": {"300 K": [0.45, 0.45, 0.47, 0.67], "600 K": [0.54, 0.54, 0.56, 0.76], "900 K": [0.67, 0.67, 0.69, 0.9]}, "seebeck_mass_in_electron_masses": {"300 K": [1.4, 1.4, 1.4, 1.6], "600 K": [1.5, 1.5, 1.5, 1.5], "900 K": [1.5, 1.5, 1.5, 1.4]}, "highest_power_factor_over_relaxation_time_1e10_W_per_m_K2_s": {"300 K": 16, "600 K": 37, "900 K": 50}, "doping_at_that_power_factor_per_cm3": {"300 K": 2e+20, "600 K": 3e+20, "900 K": 4e+20}, "seebeck_coefficient_at_that_power_factor_microvolt_per_K": {"300 K": 128, "600 K": 156, "900 K": 175}, "gap_of_these_bands_eV": 0.78}, "structure": {"cell": {"a": 6.185}, "sites": [["Bi", "4a", 0.3711, 0.3711, 0.3711], ["Ir", "4a", 0.0217, 0.0217, 0.0217], ["S", "4a", 0.6175, 0.6175, 0.6175]], "relaxed_in": "r²SCAN", "starting_structure": "a calculated one from the Materials Project"}, "ground_state": {"method": "r²SCAN", "program": "dft", "energy_above_hull_meV_per_atom": 0, "magnetic_order": "none"}, "notes_on_the_results": {"notes": ["The undoped crystal's own electrons and holes change the coefficient by 10 μV/K or more up to 10¹⁹ per cm³ at 900 K, and the second set's often at heavier doping and lower temperature too. Those values hang on the gap, and on giving electrons and holes the same relaxation time. r²SCAN usually makes a gap too narrow. HSE06 gives these bands a gap of 1.20 eV.", "The bands have a gap of 0.78 eV, against a gap of 0.96 eV without spin–orbit coupling.", "Within 0.3 eV of their top, the valence bands have maxima at a point near k = (0.37, 0, 0.33) (12 valleys, with one spin). Here k is in the reciprocal axes of the conventional cell. Valleys with a barrier of under 15 meV between them count as one. Where the coupling parts the spins, a valley that is named for a point may lie beside it.", "The undoped values hang on the gap, and the coefficient above all on the assumption that electrons and holes have the same relaxation time. At 600 K they hold only for a perfect crystal, since a real one's defects can outnumber so few carriers. At 300 K the gap is too wide for the sums to give them."]}, "run_times": {"this_property": ["r²SCAN+SOC single point with band energies, 3 runs (12 atoms, 54 k-points): from 24 s (bands at 22 k-points) to 79 s (bands at 125 k-points) on 16 vCPUs (AMD EPYC), summing to 2.9 min.", "r²SCAN+SOC single point with band energies (12 atoms, 54 k-points, bands at 2 k-points): 31 s on 4 vCPUs (AMD EPYC).", "BoltzTraP2, band interpolation and Boltzmann transport (12 atoms, 20 bands, 244 irreducible k-points): 17 s on 4 vCPUs (AMD EPYC).", "BoltzTraP2, band interpolation and search for valleys (12 atoms, 20 bands, 244 irreducible k-points): 12 s on 4 vCPUs (AMD EPYC).", "Together these used 50 vCPU-minutes."]}}